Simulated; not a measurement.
{"series": "Hf0.5Zr0.5O2, in a cell of 32 formula units, as a film at +1% strain", "what_changes": "the film's plane", "about": "These values are gathered from the members' own records, and the series may have further members that aren't given here. A pair of members is compared in the methods that have both. The methods disagree on it if two put it in opposite orders, each by more than any stated margin, and it's otherwise too close to tell if one is within that margin. Signs are counted likewise. A percentage is null where the mean size is within the margin. Agreement between methods doesn't show that they're right.", "quantities": [{"quantity": "the monoclinic (P2₁/c) phase's energy over that of the polar phase in the film's named orientation, in meV per formula unit"}, {"quantity": "the tetragonal (P4₂/nmc) phase's energy over that of the polar phase in the film's named orientation, in meV per formula unit"}, {"quantity": "the best-oriented polar phase's energy over that of the polar phase in the film's named orientation, in meV per formula unit"}, {"quantity": "the polar phase's gap, in eV", "methods_and_checks": ["DFT, from structures that the learned potential PET-MAD proposed. Each semilocal functional has its own relaxations, and any other method is a single point on those of r²SCAN+rVV10. A film is a bulk cell, strained from its own composition's stress-free polar phase. The gap counts a defect's level. The nearest checks against measurements follow. The HSE06 gap, against a film of Hf0.5Zr0.5O2: 6% too high on 1 value (mark 10%). This met our marks."], "agreement": {"margin": 0.03, "all methods": {"on_each_pair's_order": {"agree": 0, "disagree": 0, "too_close_to_tell": 6}}, "r²SCAN against r²SCAN+rVV10": {"on_each_pair's_order": {"agree": 0, "disagree": 0, "too_close_to_tell": 6}, "mean_difference": 0.005, "mean_absolute_difference_as_percent_of_the_mean_size": 0.1}, "PBEsol against r²SCAN+rVV10": {"on_each_pair's_order": {"agree": 0, "disagree": 0, "too_close_to_tell": 6}, "mean_difference": -0.54, "mean_absolute_difference_as_percent_of_the_mean_size": 11.9}, "LDA against r²SCAN+rVV10": {"on_each_pair's_order": {"agree": 0, "disagree": 0, "too_close_to_tell": 6}, "mean_difference": -0.525, "mean_absolute_difference_as_percent_of_the_mean_size": 11.5}}}, {"quantity": "the barrier to uniform reversal by the tetragonal structure, in meV per formula unit"}, {"quantity": "the barrier to uniform reversal across the cation planes, in meV per formula unit"}, {"quantity": "the barrier on the lowest free path found, in meV per formula unit"}, {"quantity": "the polarisation that reverses by the tetragonal structure, in μC/cm²", "methods_and_checks": ["DFT, from structures that the learned potential PET-MAD proposed. Each semilocal functional has its own relaxations, and any other method is a single point on those of r²SCAN+rVV10. A film is a bulk cell, strained from its own composition's stress-free polar phase. The nearest checks against measurements follow, for r²SCAN+rVV10. The polarisation by the tetragonal route, against spontaneous ones inferred from Y-doped HfO2 films: 12% off on 3 values (mark 20%). This met our marks. That polarisation, against √3 times the remanent one of (111) HfO2 films with Ce, Y or Zr: 2.1 times as large on 5 values (mark 20%); the changes are 46% off; 2 of 2 go the right way. This missed our marks. A remanent value counts only the part of a film that is polar and switches."]}, {"quantity": "the polarisation that reverses across the cation planes, in μC/cm²", "methods_and_checks": ["DFT, from structures that the learned potential PET-MAD proposed. Each semilocal functional has its own relaxations, and any other method is a single point on those of r²SCAN+rVV10. A film is a bulk cell, strained from its own composition's stress-free polar phase. The nearest checks against measurements follow, for r²SCAN+rVV10. The polarisation by the tetragonal route, against spontaneous ones inferred from Y-doped HfO2 films: 12% off on 3 values (mark 20%). This met our marks. That polarisation, against √3 times the remanent one of (111) HfO2 films with Ce, Y or Zr: 2.1 times as large on 5 values (mark 20%); the changes are 46% off; 2 of 2 go the right way. This missed our marks. A remanent value counts only the part of a film that is polar and switches."], "agreement": {"margin": 0.3, "all methods": {"on_each_pair's_order": {"agree": 0, "disagree": 0, "too_close_to_tell": 6}}, "r²SCAN against r²SCAN+rVV10": {"on_each_pair's_order": {"agree": 0, "disagree": 0, "too_close_to_tell": 6}, "mean_difference": 1.5, "mean_absolute_difference_as_percent_of_the_mean_size": 2.2}, "PBEsol against r²SCAN+rVV10": {"on_each_pair's_order": {"agree": 0, "disagree": 0, "too_close_to_tell": 6}, "mean_difference": -0.425, "mean_absolute_difference_as_percent_of_the_mean_size": 0.6}, "LDA against r²SCAN+rVV10": {"on_each_pair's_order": {"agree": 0, "disagree": 0, "too_close_to_tell": 6}, "mean_difference": -0.9, "mean_absolute_difference_as_percent_of_the_mean_size": 1.3}}}]}